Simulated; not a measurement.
{"reaction": "SnH3Et → SnH2 + C2H6", "what": "Reductive elimination of H–Et from ethyltrihydridotin, in the gas", "ligands": {"Et": "ethyl"}, "about": "Each species is calculated as one uncharged molecule in vacuum, in its lowest form found, whatever its form in a real solid, liquid or vapour. Molecules are chosen to fill series, and some have never been made.", "series": ["Reductive elimination of H–Et from MH3Et, in the gas", "Reductive elimination of H–X from SnH3X, in the gas"], "method": {"program": "The DFT code, in Gaussian basis sets, with all electrons and scalar relativity (X2C).", "structures": "Shapes, conformers and spins were searched with the learned potential OrbMol-v2. The lowest few of each spin were then relaxed in PBE0-D3(BJ), which also gave the harmonic vibrations. That used x2c-TZVPPall on C and H, and the energies' basis on other atoms.", "energies": "Single points on those structures, each with a search for lower electronic states, in x2c-TZVPPall (quadruple zeta from K on) with added diffuse functions, and with no counterpoise correction. Open shells are unrestricted, and so is a singlet where that lowers it. Each species has the spin that is lowest in ωB97M-V, which is the main method. ωB97M(2) is a double hybrid.", "CCSD(T)": "On restricted Hartree–Fock orbitals, in x2c-TZVPPall, plus MP2's change on going to x2c-QZVPPall with added diffuse functions. Hf to Hg instead have cc-pwCVTZ-PP and cc-pwCVQZ-PP, with core potentials. The valence is correlated, with any shells just under it, and the rest is frozen. It isn't extrapolated to a complete basis.", "thermal_terms": "An ideal gas at 1 bar, of rigid rotors with PBE0-D3(BJ)'s unscaled harmonic vibrations. The entropy of modes under about 100 cm⁻¹ is damped by Grimme's formula. Only one conformer counts, so entropies and free energies of floppy molecules are rough. All the methods share these terms, and the spin–orbit shift.", "charges_and_bond_orders": "Intrinsic charges and spin populations come from the DFT code's own form of intrinsic atomic orbitals, and bond orders are Wiberg–Mayer indices in similar orbitals.", "spin_orbit_coupling": "Its shift is that of self-consistent two-component PBE0, in a triple-zeta basis with spin–orbit core potentials on heavy atoms. A light degenerate radical has its first-order lowering instead, and a free F, Cl or Br atom has its hydride's shift plus that lowering (an atom's from the DFT code's built-in PBE atom)."}, "check_against_measurements": "This reaction counts as unchecked, as the check had too few cases like it. On 16 measured enthalpies of reductive elimination (of H2, CH4, SiH4 or a halogen, mostly from groups 13 and 14), ωB97M-V is off by a mean of 11 kJ/mol (3.7%), and passes the marks that were set beforehand.", "check_of_the_search": "Of 139 random reactions that were searched again, with 2.5 times the effort and other random starts, 0 of 263 species and 2 of 32 saddles came out over 4 kJ/mol lower. The largest fall in a barrier was 41 kJ/mol (13%). The reaction enthalpies moved by a mean of 0.1 kJ/mol (0.04%). That leaves out 1 whose repeat hadn't ended.", "products_less_reactants": {"enthalpy_at_298_K_kJ_per_mol": {"ωB97M-V": 51.6, "PBE0-D3(BJ)": 56.6, "r²SCAN-D4": 57.8, "ωB97M(2)": 54.9, "CCSD(T)": 49.3}, "agreement": "The 5 values agree on its sign. They span 9 kJ/mol, or 16% of ωB97M-V's.", "its_parts_kJ_per_mol": {"ωB97M-V electronic energy": 50.7, "spin–orbit shift": -1.1, "PBE0-D3(BJ) zero-point energy": -1.2, "heating to 298 K": 3.3}, "PBE0-D3(BJ)_entropy_at_298_K_J_per_mol_K": 133, "ωB97M-V_Gibbs_energy_at_1_bar_kJ_per_mol": {"298 K": 12, "500 K": -15, "700 K": -41}, "D3(BJ)_dispersion's_part_of_PBE0's_value_kJ_per_mol": 7.6}, "barrier": {"path": "One step, in the reactant's spin, in which a hydrogen moves from the centre to the ligand, which leaves. No other mechanism was searched, and one may be faster.", "search": "It's the lowest found in 24 tries with the learned potential OrbMol-v2, refined in PBE0-D3(BJ). It was followed downhill to both sides in PBE0-D3(BJ) too.", "check_against_measurements": "This reaction counts as unchecked, as the check had too few cases like it. A check on 9 measured activation energies (of β-hydride elimination from alkyls of B, Al and Ga, and of the decay of SiH4, Si2H6 and GeH4) missed its marks, as only 5 gave a saddle in PBE0. With ωB97M-V added for such saddles, 9 of the same cases give one, and ωB97M-V is off by a mean of 10 kJ/mol (6.3%), and most on Si2H6, whose saddle lies under its products. Its changes between like molecules are 83% off, and too few are clear for a verdict.", "from_the_separate_reactants_to_the_saddle_without_tunnelling": {"enthalpy_at_298_K_kJ_per_mol": {"ωB97M-V": 231.8, "PBE0-D3(BJ)": 213.4, "r²SCAN-D4": 200.0, "ωB97M(2)": 230.2, "CCSD(T)": 213.7}, "agreement": "The 5 values agree on its sign. They span 32 kJ/mol, or 14% of ωB97M-V's.", "its_parts_kJ_per_mol": {"ωB97M-V electronic energy": 237.4, "spin–orbit shift": -0.1, "PBE0-D3(BJ) zero-point energy": -5.6, "heating to 298 K": 0.1}, "PBE0-D3(BJ)_entropy_at_298_K_J_per_mol_K": 9, "ωB97M-V_Gibbs_energy_at_1_bar_kJ_per_mol": {"298 K": 229, "500 K": 228, "700 K": 226}, "D3(BJ)_dispersion's_part_of_PBE0's_value_kJ_per_mol": -0.5}, "saddle_in_PBE0-D3(BJ)": {"imaginary_wavenumber_cm⁻¹": 1118, "breaking": [{"bond": "Sn–H", "length_Å": 1.699, "order": 0.78}, {"bond": "Sn–C", "length_Å": 2.5, "order": 0.79}], "forming": [{"bond": "C–H", "length_Å": 1.805, "order": 0.17}], "moving_hydrogen's_intrinsic_charge_e": 0.02, "centre's_intrinsic_charge_e": 0.3, "atoms_Å": "Sn 0.000 0.000 0.000; H -0.006 1.694 -0.131; H 0.448 -0.591 1.541; H 0.949 -0.768 -1.200; C 1.623 2.489 1.597; C 1.748 1.764 0.285; H 0.713 3.090 1.652; H 2.468 3.169 1.749; H 1.606 1.795 2.439; H 1.798 2.418 -0.583; H 2.579 1.062 0.248"}}, "rates": {"method": "Transition-state theory for this one path, with no tunnelling or recrossing. It's capped where the step or its reverse would outrun the collisions of hard spheres 5 Å across. It's the forward rate alone, in the high-pressure limit, so a small molecule at a reactor's pressure can be far slower, and a surface far faster. The rates aren't checked against measurements, and an error of 10 kJ/mol changes one 8-fold at 300 °C. The methods share their entropies, whose error can be tenfold too, and isn't in the spread.", "200 °C": {"log10_of_the_rate_per_s": {"ωB97M-V": -12.2, "PBE0-D3(BJ)": -10.1, "r²SCAN-D4": -8.6, "ωB97M(2)": -12.0, "CCSD(T)": -10.2}, "spread_across_methods_in_powers_of_ten": 3.5, "in_ωB97M-V": {"set_by": "the saddle", "ΔH_kJ_per_mol": 231, "log10_of_the_prefactor_of_exp(−ΔH/RT)_per_s": 13.4}}, "300 °C": {"log10_of_the_rate_per_s": {"ωB97M-V": -7.6, "PBE0-D3(BJ)": -5.9, "r²SCAN-D4": -4.7, "ωB97M(2)": -7.5, "CCSD(T)": -6.0}, "spread_across_methods_in_powers_of_ten": 2.9, "in_ωB97M-V": {"set_by": "the saddle", "ΔH_kJ_per_mol": 231, "log10_of_the_prefactor_of_exp(−ΔH/RT)_per_s": 13.4}}, "400 °C": {"log10_of_the_rate_per_s": {"ωB97M-V": -4.4, "PBE0-D3(BJ)": -3.0, "r²SCAN-D4": -2.0, "ωB97M(2)": -4.3, "CCSD(T)": -3.0}, "spread_across_methods_in_powers_of_ten": 2.5, "in_ωB97M-V": {"set_by": "the saddle", "ΔH_kJ_per_mol": 230, "log10_of_the_prefactor_of_exp(−ΔH/RT)_per_s": 13.4}}}, "species": [{"species": "SnH3Et", "name": "ethyltrihydridotin", "formula": "C2H8Sn", "spin": "singlet", "starts_relaxed": {"by the learned potential": 16, "by DFT, until clearly higher": 2}, "in_PBE0-D3(BJ)": {"bonds_to_the_centre": [{"ligand": "H", "count": 3, "distances_Å": {"Sn–H": 1.713}, "bond_order": 0.95, "relaxed_force_constant_N_per_m": 215, "ligand's_intrinsic_charge_e": -0.15}, {"ligand": "Et", "count": 1, "distances_Å": {"Sn–C": 2.151}, "bond_order": 0.91, "relaxed_force_constant_N_per_m": 208, "ligand's_intrinsic_charge_e": -0.24}], "angles_degrees": {"C–Sn–H": [110, 111], "H–Sn–H": [109]}, "centre's_charge_e": {"intrinsic": 0.68, "Bader": 1.42}, "dipole_moment_D": 0.97, "highest_filled_level_eV": -7.82, "orbital_gap_eV": 7.56, "zero_point_energy_kJ_per_mol": 222.7, "entropy_at_298_K_J_per_mol_K": 325, "strongest_harmonic_infrared_bands_[cm⁻¹,km/mol]": [[686, 203], [694, 60], [726, 70], [1925, 489], [3036, 38]], "atoms_Å": "Sn 0.000 0.000 0.000; H -1.431 -0.792 0.509; H 1.352 -0.807 0.671; H 0.090 -0.087 -1.708; C -1.224 2.828 0.002; C -0.060 2.061 0.612; H -1.235 3.870 0.335; H -1.173 2.836 -1.089; H -2.185 2.389 0.278; H -0.110 2.073 1.703; H 0.896 2.511 0.335"}}, {"species": "SnH2", "name": "tin dihydride", "formula": "H2Sn", "spin": "singlet", "spins_tried": ["singlet", "triplet"], "starts_relaxed": {"by the learned potential": 18, "by DFT, until clearly higher": 6}, "in_PBE0-D3(BJ)": {"bonds_to_the_centre": [{"ligand": "H", "count": 2, "distances_Å": {"Sn–H": 1.774}, "bond_order": 0.97, "relaxed_force_constant_N_per_m": 176, "ligand's_intrinsic_charge_e": -0.16}], "angles_degrees": {"H–Sn–H": [91]}, "centre's_charge_e": {"intrinsic": 0.32, "Bader": 0.84}, "dipole_moment_D": 0.67, "highest_filled_level_eV": -6.62, "orbital_gap_eV": 3.63, "zero_point_energy_kJ_per_mol": 25.4, "entropy_at_298_K_J_per_mol_K": 230, "strongest_harmonic_infrared_bands_[cm⁻¹,km/mol]": [[786, 76], [1730, 846]], "atoms_Å": "Sn 0.000 0.000 0.000; H 1.169 0.105 -1.330; H 1.075 -1.102 0.882"}}, {"species": "C2H6", "name": "ethane", "formula": "C2H6", "smiles": "CC", "spin": "singlet"}], "run_times": ["search over shapes, conformers and spins, with the learned potential OrbMol-v2, 3 runs (3 to 11 atoms): 12 to 33 s each on 4 vCPUs (AMD EPYC, Intel Xeon).", "PBE0-D3(BJ) relaxations and vibrations, in the DFT code, 3 runs (3 to 11 atoms): 12 to 149 s each on 4 vCPUs (AMD EPYC).", "single points in four functionals, with PBE0's charges and bond orders, in the DFT code, 4 runs (3 to 11 atoms): 17 to 142 s each on 4 vCPUs (AMD EPYC).", "PBE0 single points without and with spin–orbit coupling, in the DFT code, 4 runs (3 to 11 atoms): 4 to 10 s each on 4 vCPUs (AMD EPYC).", "CCSD(T) in a triple-zeta basis, and MP2 in a quadruple-zeta one, in the DFT code, 2 runs (11 atoms): 38 to 49 s each on 8 vCPUs (AMD EPYC, Intel Xeon).", "CCSD(T) in a triple-zeta basis, and MP2 in a quadruple-zeta one, in the DFT code, 2 runs (3 to 8 atoms): 6 to 8 s each on 4 vCPUs (AMD EPYC).", "search for the saddle point, with the learned potential OrbMol-v2 (11 atoms): 175 s on 4 vCPUs (AMD EPYC).", "PBE0-D3(BJ) saddle search and vibrations, in the DFT code (11 atoms): 236 s on 4 vCPUs (AMD EPYC)."]}